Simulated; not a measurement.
{"formula": "Ag3Sn2Si3P6", "space_group": "I-43m", "property": "Seebeck coefficient against doping and temperature", "of": {"carriers": "holes"}, "method": {"name": "Boltzmann equation at a constant relaxation time, on HSE06's bands with spin–orbit coupling, as our own script fitted them to its levels and r²SCAN's", "program": "The DFT code and BoltzTraP2 26.3.1", "known_error": "In our tests on 16 doped crystals with gaps under 1 eV in r²SCAN, it missed 66 measured coefficients by 20 μV/K in the median, and nine in ten by under 70."}, "notes": ["BoltzTraP2 interpolated the bands from 168 k-points that symmetry leaves distinct, and misses further points near the edges by about 2 meV.", "The undoped values hang on the gap, and the coefficient above all on the assumption that electrons and holes have the same relaxation time. At 300 K they hold only for a perfect crystal, since a real one's defects can outnumber so few carriers. At 300 K the coefficient can be tens of μV/K off, since the sums count no state over 18 kT from the Fermi level.", "Each mass is that of one parabolic band with as many holes and the same conductivity or Seebeck coefficient. Those are of the holes alone, and count the undoped crystal's own among them.", "While one sign of carrier conducts, the coefficient depends on how the relaxation time changes with energy, and not on its length. The second set of values has scattering in proportion to the density of states, which in doped crystals missed measurements by more, nearly always falling short, and sometimes had the wrong sign.", "The highest power factor is sought among the dopings of 10¹⁷ to 10²¹ per cm³ that give the coefficient the carriers' own sign, and leave the Fermi level within 0.5 eV of the gap.", "Doping only moves the Fermi level in the static crystal's bands, which is crude at 10²¹ per cm³. Phonon drag and polarons are left out, and whether the crystal can be so doped or so heated isn't calculated."], "caution": "Some of these results are doubtful; see the notes after them.", "values": {"net_doping_per_cm3": [1e+18, 1e+19, 1e+20, 1e+21], "seebeck_coefficient_microvolt_per_K": {"300 K": [648, 449, 249, 44], "600 K": [78, 433, 284, 71], "900 K": [4, 100, 276, 85]}, "seebeck_coefficient_with_scattering_by_density_of_states_microvolt_per_K": {"300 K": [665, 468, 269, 61], "600 K": [-180, 364, 306, 94], "900 K": [-68, 17, 286, 116]}, "conductivity_over_relaxation_time_1e18_per_ohm_m_s": {"300 K": [0.045, 0.45, 4.5, 42], "600 K": [0.19, 0.46, 4.2, 39], "900 K": [1.3, 1.4, 4.2, 35]}, "undoped_seebeck_coefficient_microvolt_per_K": {"300 K": -237, "600 K": -56, "900 K": -8}, "undoped_seebeck_coefficient_with_scattering_by_density_of_states_microvolt_per_K": {"300 K": -716, "600 K": -262, "900 K": -76}, "undoped_conductivity_over_relaxation_time_1e18_per_ohm_m_s": {"300 K": 0.0008, "600 K": 0.19, "900 K": 1.3}, "undoped_carriers_of_each_sign_per_cm3": {"300 K": 5900000000000000.0, "600 K": 1.8e+18, "900 K": 1.6e+19}, "fermi_level_below_the_valence_band_top_eV": {"300 K": [-0.14, -0.08, -0.02, 0.11], "600 K": [-0.28, -0.2, -0.08, 0.11], "900 K": [-0.29, -0.27, -0.14, 0.11]}, "conductivity_mass_in_electron_masses": {"300 K": [0.63, 0.63, 0.63, 0.68], "600 K": [0.66, 0.66, 0.66, 0.73], "900 K": [0.71, 0.71, 0.71, 0.8]}, "seebeck_mass_in_electron_masses": {"300 K": [3.3, 3.3, 3.1, 1.5], "600 K": [2.2, 2.2, 2.1, 1.2], "900 K": [1.6, 1.6, 1.6, 1.0]}, "highest_power_factor_over_relaxation_time_1e10_W_per_m_K2_s": {"300 K": 31, "600 K": 44, "900 K": 47}, "doping_at_that_power_factor_per_cm3": {"300 K": 2e+20, "600 K": 3e+20, "900 K": 4e+20}, "seebeck_coefficient_at_that_power_factor_microvolt_per_K": {"300 K": 181, "600 K": 189, "900 K": 185}, "gap_of_these_bands_eV": 0.49}, "structure": {"cell": {"a": 10.407}, "sites": [["Ag", "12e", 0.1966, 0, 0], ["Sn", "8c", 0.2053, 0.2053, 0.2053], ["Si", "12d", 0.25, 0.5, 0], ["P", "24g", 0.1257, 0.1257, 0.6266]], "relaxed_in": "r²SCAN", "starting_structure": "a measured one from the Crystallography Open Database"}, "ground_state": {"method": "r²SCAN", "program": "dft", "energy_above_hull_meV_per_atom": 0, "magnetic_order": "none"}, "notes_on_the_results": {"notes": ["The bands are r²SCAN's, corrected by a fit to HSE06's own levels at 33 k-points. Near the edges the fit misses a point that is left out of it by about 3 meV, on average.", "The bands have a gap of 0.49 eV, against a gap of 0.35 eV in r²SCAN with spin–orbit coupling.", "Within 0.3 eV of their top, the valence bands have maxima at a point near k = (0.71, 0.27, 0.15) (one valley, in one spin–orbit branch) and at a point near k = (0.75, 0.25, 0.25) (one valley, in one spin–orbit branch). Here k is in the reciprocal axes of the conventional cell. Valleys with a barrier of under 15 meV between them count as one. Where the coupling parts the spins, a valley that is named for a point may lie beside it.", "The undoped crystal's own electrons and holes change the coefficient by 10 μV/K or more up to 10¹⁹ per cm³ at 600 K and up to 10²⁰ at 900 K, and the second set's often at heavier doping and lower temperature too. Those values hang on the gap, and on giving electrons and holes the same relaxation time.", "The remaining notes are on the crystal's structure and ground state.", "In r²SCAN, a gap as narrow as this crystal's is often half the real one, or less."]}, "run_times": {"this_property": ["r²SCAN+SOC single point with band energies, 8 runs (28 atoms, 32 k-points): from 26 s (bands at 4 k-points) to 2.0 min (bands at 49 k-points) on 16 vCPUs (AMD EPYC), summing to 9.1 min.", "Gaussian-process model of a hybrid's correction to the bands, 3 runs: 1 to 2 s each on 4 vCPUs (AMD EPYC), summing to 5 s.", "HSE06+SOC single point with band energies, 5 runs (28 atoms, 2×2×2 k-mesh, bands at 6 k-points, light settings): 2.8 to 3.3 min each on 32 vCPUs (AMD EPYC), summing to 15 min.", "BoltzTraP2, band interpolation and Boltzmann transport (28 atoms, 18 bands, 168 irreducible k-points): 5 s on 4 vCPUs (AMD EPYC).", "BoltzTraP2, band interpolation and search for valleys (28 atoms, 18 bands, 168 irreducible k-points): 3 s on 4 vCPUs (AMD EPYC).", "Together these used 11 vCPU-hours."]}}